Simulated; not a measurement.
{"formula": "Ba6PtAu2In", "space_group": "R3", "property": "electric field gradients and quadrupole couplings", "method": {"name": "r²SCAN", "program": "dft", "known_error": "These runs use's own PAW data, which differ from the ground state's."}, "notes": ["The gradients are for atoms at rest. Vzz is the tensor's principal value of largest size. A coupling is the size of eQVzz/h, for the isotope's tabulated quadrupole moment Q (Stone, IAEA, INDC(NDS)-0833, 2021). A site's number counts its element's sites in the structure's order.", "Spin–orbit coupling is left out, which can move the gradients at and beside Pt, Au and In. In our tests it moved some heavy elements' by next to nothing, and Bi's in Bi₂Se₃ by over half.", "We haven't compared a gradient at Pt with measurement, so the known error doesn't cover it."], "caution": "Some of these results are doubtful; see the notes after them.", "values": {"sites": {"Ba1": {"Vzz_1e21_V_per_m2": 6.36, "asymmetry": 0.86, "isotope": "137Ba", "quadrupole_coupling_size_MHz": 36.3, "highest_NQR_line_MHz": 20.3}, "Ba2": {"Vzz_1e21_V_per_m2": 6.82, "asymmetry": 0.22, "isotope": "137Ba", "quadrupole_coupling_size_MHz": 38.9, "highest_NQR_line_MHz": 19.6}, "Pt": {"Vzz_1e21_V_per_m2": -0.38, "asymmetry": 0.0}, "Au1": {"Vzz_1e21_V_per_m2": -6.32, "asymmetry": 0.0, "Vzz_axis": "along c", "isotope": "197Au", "quadrupole_coupling_size_MHz": 83.5, "highest_NQR_line_MHz": 41.8}, "Au2": {"Vzz_1e21_V_per_m2": 3.08, "asymmetry": 0.0, "Vzz_axis": "along c", "isotope": "197Au", "quadrupole_coupling_size_MHz": 40.7, "highest_NQR_line_MHz": 20.4}, "In": {"Vzz_1e21_V_per_m2": 6.45, "asymmetry": 0.0, "isotope": "115In", "quadrupole_coupling_size_MHz": 120, "highest_NQR_line_MHz": 20.1}}}, "structure": {"cell": {"a": 8.285, "c": 22.75}, "sites": [["Ba", "9b", 0.0016, 0.322, 0], ["Ba", "9b", 0.0154, 0.6321, 0.5062], ["Pt", "3a", 0, 0, 0.9246], ["Au", "3a", 0, 0, 0.257], ["Au", "3a", 0, 0, 0.7428], ["In", "3a", 0, 0, 0.4332]], "relaxed_in": "r²SCAN", "starting_structure": "a calculated one from the Alexandria database"}, "ground_state": {"method": "r²SCAN", "program": "dft", "energy_above_hull_meV_per_atom": 74, "magnetic_order": "none"}, "notes_on_the_results": {"notes": ["By Löwdin's projections in the DFT code, Au1's d orbitals hold 9.71 electrons, and dxy + dx²−y² − (dxz + dyz)/2 − dz² is −0.01, with z along the axis of Vzz; Au2's d orbitals hold 9.73 electrons, and dxy + dx²−y² − (dxz + dyz)/2 − dz² is 0.00, with z along the axis of Vzz. These counts move charge from anions to cations, so they compare only between sites with like neighbours, and to about 0.03 electron. A positive imbalance makes Vzz more positive, but uneven p orbitals, which aren't counted, often outweigh it.", "The gradient at Pt is what is left of large parts that cancel.", "The gradient at Au1 and Au2 is less sure than the known error says. Those of linear gold(I) were 11 to 38% too small, and those of square-planar gold(III) up to 1.9 mm/s off, most of all where the measured one is near zero.", "At Ba1, Ba2, Pt and In, a coarser mesh of k-points may change the gradient by up to a quarter, or by 0.04 × 10²¹ V/m² where it is small.", "Where the asymmetry is near 1, Vzz's sign and axis say little."]}, "run_times": {"this_property": ["r²SCAN single point with electric field gradients (10 atoms, 10×10×10 k-mesh): 2.2 min on 16 vCPUs (Intel Xeon).", "r²SCAN single point with electric field gradients on a coarser k-mesh as a check (10 atoms, 448 k-points): 2.3 min on 4 vCPUs (Intel Xeon).", "r²SCAN single point (10 atoms, 6×6×6 k-mesh): 28 s on 16 vCPUs (AMD EPYC).", "Together these used 53 vCPU-minutes."]}}